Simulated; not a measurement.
{"formula": "HfTiFe", "space_group": "Imma", "property": "electric field gradients and quadrupole couplings", "method": {"name": "r²SCAN", "program": "dft", "known_error": "In our tests on 74 crystals, none a known magnet or with a U, 83 quadrupole couplings lay typically 10% from the measured ones, but small ones can be far off, and in four salts with nearly degenerate d orbitals Fe's Mössbauer splittings were mostly 1.6 to 3 times too large."}, "notes": ["The gradients are for atoms at rest. Vzz is the tensor's principal value of largest size. A coupling is the size of eQVzz/h, for the isotope's tabulated quadrupole moment Q (Stone, IAEA, INDC(NDS)-0833, 2021).", "Spin–orbit coupling is left out, which can move the gradients at and beside Hf. In our tests it moved some heavy elements' by next to nothing, and Bi's in Bi₂Se₃ by over half.", "The gradients are those of the magnetic state, whose order, uneven filling of the orbitals or slight distortion can give a site a gradient or an asymmetry that the structure's symmetry forbids. Where it makes a site's atoms differ, the largest is given. An NQR line leaves out the hyperfine field of that order, which would split it.", "The remaining notes are on the crystal's structure and ground state.", "r²SCAN puts the magnetic metals Cr, Fe and Co too low in energy beside many of their compounds, so one that has been made can seem unstable, most of all where that element is among its competing phases.", "r²SCAN can give a metal moments that are too large, or that the real one lacks, and can choose the wrong order."], "caution": "Some of these results are doubtful; see the notes after them.", "structure": {"cell": {"a": 5.159, "b": 5.413, "c": 7.045}, "sites": [["Hf", "4e", 0, 0.25, 0.6175], ["Ti", "4a", 0, 0, 0], ["Fe", "4c", 0.25, 0.25, 0.25]], "relaxed_in": "r²SCAN", "starting_structure": "a calculated one from the Alexandria database"}, "values": {"sites": {"Hf": {"Vzz_1e21_V_per_m2": 7.93, "asymmetry": 0.15, "isotope": "177Hf", "quadrupole_coupling_size_MHz": 646, "highest_NQR_line_MHz": 138}, "Ti": {"Vzz_1e21_V_per_m2": 1.55, "asymmetry": 0.94, "Vzz_axis": "at 74° to its shortest bond (to Fe)", "isotope": "49Ti", "quadrupole_coupling_size_MHz": 9.26, "highest_NQR_line_MHz": 1.8}, "Fe": {"Vzz_1e21_V_per_m2": -1.29, "asymmetry": 0.45}}}, "ground_state": {"method": "r²SCAN", "program": "dft", "energy_above_hull_meV_per_atom": 20, "magnetic_order": "ferrimagnetic"}, "notes_on_the_results": {"notes": ["At Hf and Fe, a coarser mesh of k-points may change the gradient by up to a quarter, or by 0.04 × 10²¹ V/m² where it is small.", "Where the asymmetry is near 1, Vzz's sign and axis say little."]}, "run_times": {"this_property": ["r²SCAN single point with electric field gradients, 2 runs (6 atoms, spin-polarised): 29 s (2,000 k-points) and 74 s (16×16×16 k-mesh) on 16 vCPUs (AMD EPYC)."]}}